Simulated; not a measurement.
{"material": "amorphous SiO₂/largely crystalline HfO₂ with an oxide layer of 75% Dy and 25% Lu", "family": "dipole layers between amorphous silica and largely crystalline hafnia", "design": {"dopant": "Dy", "codopant": "Lu", "share": 25}, "added_cations_1e14_per_cm2": {"Dy": 5.44, "Lu": 1.81}, "method": "Learned potentials made this structure. NEP89 quenched the two films, and PET-MAD relaxed them, and then, with every mass set to 25 u, melted the middle of the stack at 5000 K, held it at 3200 K for 4.5 ps, cooled it to 1400 K in 9 ps and then to 100 K, and relaxed it. r²SCAN in our DFT code at 500 eV (PAW, Γ point, dipole correction) then relaxed it for up to 12 steps, towards 0.12 eV/Å. Atoms tagged 0 stayed where the potentials put them, and those tagged 2 moved as one body. The undoped stacks' and crystalline oxides' values were calculated beforehand in our DFT code, with the same PAW files. A threshold shift is the vacuum step of a blank, which is the same stack with a layer of HfO₂, less this stack's. The learned potential is poor for open 4f shells, so it melted Y in place of Dy, and only the DFT relaxation tells the two apart. There Dy is trivalent, with its 4f electrons held in the core, so their levels are left out of the gap.", "check_against_measurements": "This method missed its check: for six elements, differences between mean shifts were 0.32 V off, where 0.25 was allowed and predicting no change gives 0.44. That supports a large change's direction, and not its size. The other quantities are unchecked. Measured with Dy alone, in other stacks: about −0.25 V from a 1 nm cap, of which an unknown share reached the interface (Van Elshocht et al., Journal of Vacuum Science and Technology B 27, 209, 2009). No measured shift was compared for Lu.", "limits": "There is no silicon channel, gate metal or fixed charge, and the layer was put at the interface by hand. The potentials have no explicit long-range electrostatics. PET-MAD's energies favour large dipoles more than r²SCAN's do, so it probably exaggerates differences between layers. The slab's free faces can set its gap. The melt's height is fixed by an assumed volume for each oxide, which the added thickness mostly repeats.", "note": "This is one small glass. Its step scatters from glass to glass by 0.6 to 1.2 V, depending on the layer, so only the mean of many is a prediction. A state's shares are as our DFT code divides it among the atoms, and another division would give other shares.", "caution": "Some of these results are doubtful; see the notes after them.", "zero_of_the_shifts": "The blank only adds HfO₂ to HfO₂, which should shift nothing, yet its vacuum step lies 0.26 ± 0.05 V from that of the stack with no layer, for an unknown cause. So the zero of these shifts is unsure by about that much, and those from the blank were mostly more negative than the measured ones.", "threshold_shift_of_all_cells_V": {"mean": -0.38, "standard_error": 0.07, "cells": 128, "mean_from_the_stack_with_no_layer": -0.116}, "r2SCAN": {"vacuum_step_hafnia_less_silica_eV": -1.534, "slab_gap_eV": 4.261, "highest_filled_state_shares": {"Si": 0.0, "O": 0.93, "Hf": 0.04, "Dy": 0.0, "Lu": 0.03}, "lowest_empty_state_shares": {"Si": 0.0, "O": 0.42, "Hf": 0.57, "Dy": 0.01, "Lu": 0.01}, "threshold_shift_V": -0.558, "largest_force_left_eV_per_angstrom": 0.576, "dopants": {"Dy": {"effective_coordination_number": 4.97, "oxygen_bond_angstrom": 2.241, "share_of_its_oxygens_on_Si": 0.54, "share_of_its_oxygens_on_Hf": 0.42}, "Lu": {"effective_coordination_number": 4.94, "oxygen_bond_angstrom": 2.198, "share_of_its_oxygens_on_Si": 0.3, "share_of_its_oxygens_on_Hf": 0.7}}, "Si_O_Si_bridges": 43, "oxygens_on_one_Si": 11, "O_O_bonds": 0}, "structure_from_the_learned_potentials": {"cell_angstrom": [10.5, 10.5, 29.0], "elements": "Si O Si Si Si O O O O Si O O Si O O O O O Si O O Si O O Si Si O Si O Si O O O O Si O O Si O Si O O O Si Si O Si Si Si O Si O O O Si O O O O O O O O Si O O O O O Si O O O Hf Hf Hf Hf Hf Hf O Hf O Hf O O O O O Hf Hf O O O O Hf O O O Hf O O O O O Hf O O O O Hf Hf Hf Hf O O O O O O O O Hf O Hf O O O Hf O O O O Hf O O O O Hf O Hf O O Hf O O Dy Dy Lu O O Dy Dy O O O O Dy O O O O O Dy Lu", "tags": "11110110001110111110001100100110001001000111100100111100011001000011011112122121111121212221122221111212121121221211221111211221112211222222122211111111111111111111", "positions_angstrom": [[8.891, 8.393, 12.158], [9.615, 9.893, 12.324], [5.836, 9.133, 10.831], [2.365, 7.468, 9.532], [8.864, 7.868, 6.318], [0.0, 1.96, 12.373], [1.763, 6.316, 10.58], [5.533, 2.681, 6.655], [7.373, 4.471, 6.015], [2.384, 2.802, 8.871], [4.221, 0.933, 13.618], [9.151, 4.077, 10.439], [5.145, 4.72, 11.732], [10.433, 10.126, 8.546], [4.669, 10.232, 10.382], [8.744, 1.24, 9.727], [8.79, 8.084, 10.522], [3.48, 1.864, 9.633], [7.799, 7.513, 9.359], [9.747, 3.645, 5.366], [7.304, 3.575, 8.459], [9.928, 2.061, 5.746], [8.93, 0.921, 14.402], [9.662, 7.055, 12.77], [4.35, 5.27, 8.775], [6.373, 3.944, 7.166], [2.502, 8.745, 10.488], [0.784, 9.171, 7.534], [3.167, 4.187, 8.656], [2.715, 7.486, 14.606], [1.28, 4.344, 12.188], [6.188, 0.344, 5.637], [8.029, 0.079, 7.482], [1.421, 7.861, 8.22], [1.183, 2.792, 11.636], [2.064, 2.247, 7.408], [4.922, 0.519, 7.989], [7.474, 1.159, 10.707], [10.311, 8.581, 6.397], [8.949, 4.845, 6.148], [3.718, 6.763, 8.855], [3.767, 5.512, 12.169], [7.515, 8.336, 12.979], [8.508, 4.539, 9.051], [4.838, 1.069, 9.475], [1.906, 10.106, 6.851], [2.13, 1.106, 6.274], [9.276, 0.936, 12.863], [5.07, 1.144, 6.489], [5.334, 5.141, 7.507], [3.822, 2.427, 13.136], [7.096, 10.118, 11.015], [6.155, 1.814, 10.036], [7.756, 5.923, 9.508], [7.746, 10.481, 5.876], [3.649, 1.097, 5.691], [9.071, 6.394, 5.643], [5.181, 4.879, 10.117], [6.485, 5.28, 12.438], [9.815, 1.931, 7.376], [0.899, 1.515, 5.276], [4.894, 3.152, 12.146], [9.45, 4.824, 7.705], [9.256, 0.728, 8.314], [8.181, 7.773, 7.803], [7.981, 8.925, 5.436], [3.32, 8.929, 14.133], [7.988, 1.713, 12.127], [8.751, 1.072, 5.159], [2.172, 5.735, 12.041], [6.294, 8.076, 9.706], [1.199, 2.812, 9.995], [3.693, 6.127, 18.035], [7.046, 9.17, 23.412], [5.28, 7.556, 18.572], [8.796, 6.586, 22.313], [5.294, 1.334, 22.31], [3.517, 4.905, 19.709], [5.294, 6.584, 22.314], [7.017, 3.42, 18.294], [7.021, 4.878, 19.747], [5.33, 1.019, 20.006], [8.799, 2.379, 18.545], [5.248, 9.006, 20.012], [1.793, 10.465, 23.781], [8.75, 1.016, 20.208], [0.049, 5.178, 21.834], [8.702, 6.334, 20.139], [0.045, 9.173, 23.413], [1.794, 6.584, 22.317], [0.042, 10.427, 21.829], [5.244, 6.319, 20.198], [1.87, 6.717, 13.358], [3.543, 10.422, 21.826], [0.045, 3.921, 23.414], [7.046, 2.447, 22.023], [1.792, 2.771, 23.838], [6.889, 8.712, 18.123], [8.553, 7.401, 18.136], [7.25, 0.876, 18.107], [1.758, 3.796, 19.775], [8.796, 8.022, 23.84], [1.126, 5.171, 15.951], [5.294, 10.463, 23.783], [7.086, 10.1, 19.652], [0.046, 7.703, 22.022], [1.883, 1.065, 20.168], [1.853, 6.301, 20.132], [8.793, 10.464, 23.787], [3.527, 10.135, 19.605], [8.796, 1.335, 22.312], [3.545, 9.17, 23.411], [0.073, 10.287, 19.776], [1.795, 8.024, 23.841], [8.786, 2.459, 16.504], [3.45, 0.96, 18.058], [7.047, 10.42, 21.827], [3.544, 7.697, 22.025], [3.988, 6.596, 15.077], [9.032, 9.07, 19.342], [8.853, 3.834, 19.977], [5.322, 2.319, 18.393], [0.044, 2.455, 22.02], [1.787, 2.306, 18.374], [8.896, 7.449, 16.212], [7.046, 7.697, 22.023], [8.792, 5.213, 23.784], [10.421, 3.49, 15.919], [3.602, 3.507, 18.009], [10.444, 6.528, 18.256], [5.295, 2.771, 23.837], [3.541, 5.17, 21.831], [0.036, 5.099, 19.688], [5.218, 3.784, 19.954], [7.042, 5.171, 21.829], [3.544, 2.448, 22.023], [5.293, 5.212, 23.787], [3.544, 3.919, 23.414], [8.796, 2.772, 23.84], [1.792, 1.336, 22.309], [10.454, 3.718, 18.005], [5.295, 8.022, 23.837], [7.045, 3.919, 23.412], [1.795, 5.214, 23.793], [5.451, 1.816, 16.37], [3.182, 4.537, 16.044], [1.917, 7.462, 17.996], [7.364, 0.874, 15.887], [3.818, 8.846, 17.86], [1.58, 7.792, 15.724], [8.665, 5.002, 12.346], [5.767, 8.02, 14.091], [1.68, 9.123, 19.406], [1.628, 2.495, 16.303], [9.541, 4.594, 14.368], [5.019, 8.592, 12.104], [4.1, 0.206, 15.831], [2.513, 1.968, 12.162], [0.06, 1.108, 18.296], [5.943, 9.724, 15.386], [3.434, 3.414, 14.305], [6.887, 6.178, 18.169], [3.181, 9.929, 12.119], [10.292, 6.62, 14.914]]}, "structure_after_r2SCAN": {"cell_angstrom": [10.5, 10.5, 29.0], "elements": "Si O Si Si Si O O O O Si O O Si O O O O O Si O O Si O O Si Si O Si O Si O O O O Si O O Si O Si O O O Si Si O Si Si Si O Si O O O Si O O O O O O O O Si O O O O O Si O O O Hf Hf Hf Hf Hf Hf O Hf O Hf O O O O O Hf Hf O O O O Hf O O O Hf O O O O O Hf O O O O Hf Hf Hf Hf O O O O O O O O Hf O Hf O O O Hf O O O O Hf O O O O Hf O Hf O O Hf O O Dy Dy Lu O O Dy Dy O O O O Dy O O O O O Dy Lu", "tags": "11110110001110111110001100100110001001000111100100111100011001000011011112122121111121212221122221111212121121221211221111211221112211222222122211111111111111111111", "positions_angstrom": [[8.795, 8.471, 11.949], [9.451, 9.928, 12.352], [5.954, 9.022, 11.098], [2.34, 7.429, 9.484], [8.864, 7.868, 6.318], [-0.044, 1.92, 12.211], [1.611, 6.228, 10.365], [5.533, 2.681, 6.655], [7.373, 4.471, 6.015], [2.384, 2.802, 8.871], [4.184, 0.943, 13.436], [9.132, 3.954, 10.391], [4.997, 4.77, 11.706], [10.433, 10.126, 8.546], [4.76, 10.143, 10.416], [8.734, 1.286, 9.708], [8.924, 8.2, 10.336], [3.431, 1.774, 9.628], [7.8, 7.53, 9.346], [9.747, 3.645, 5.366], [7.304, 3.575, 8.459], [9.928, 2.061, 5.746], [9.029, 1.179, 14.33], [9.412, 7.148, 12.683], [4.35, 5.27, 8.775], [6.373, 3.944, 7.166], [2.443, 8.673, 10.46], [0.784, 9.171, 7.534], [3.167, 4.187, 8.656], [2.318, 7.639, 14.27], [1.116, 4.347, 12.102], [6.188, 0.344, 5.637], [8.029, 0.079, 7.482], [1.421, 7.861, 8.22], [1.105, 2.823, 11.537], [2.064, 2.247, 7.408], [4.922, 0.519, 7.989], [7.422, 1.21, 10.639], [10.311, 8.581, 6.397], [8.949, 4.845, 6.148], [3.718, 6.763, 8.855], [3.561, 5.454, 12.01], [7.21, 8.29, 12.339], [8.53, 4.505, 9.029], [4.82, 0.976, 9.504], [1.906, 10.106, 6.851], [2.13, 1.106, 6.274], [9.221, 1.012, 12.755], [5.07, 1.144, 6.489], [5.334, 5.141, 7.507], [3.762, 2.442, 13.03], [7.125, 10.172, 10.917], [6.088, 1.856, 10.006], [7.883, 5.925, 9.618], [7.746, 10.481, 5.876], [3.649, 1.097, 5.691], [9.071, 6.394, 5.643], [5.211, 4.904, 10.104], [6.213, 5.465, 12.499], [9.815, 1.931, 7.376], [0.899, 1.515, 5.276], [4.875, 3.194, 12.107], [9.45, 4.824, 7.705], [9.256, 0.728, 8.314], [8.181, 7.773, 7.803], [7.981, 8.925, 5.436], [2.576, 9.192, 13.922], [7.884, 1.744, 12.1], [8.751, 1.072, 5.159], [1.984, 5.714, 11.844], [6.322, 7.997, 9.851], [1.148, 2.839, 9.91], [3.021, 6.147, 17.533], [6.396, 9.124, 22.817], [4.61, 7.536, 18.032], [8.146, 6.54, 21.718], [4.644, 1.288, 21.716], [2.838, 4.86, 19.147], [4.644, 6.538, 21.719], [6.338, 3.296, 17.859], [6.345, 4.818, 19.174], [4.754, 0.975, 19.405], [8.178, 2.346, 17.968], [4.6, 8.973, 19.459], [1.143, 10.419, 23.186], [8.116, 0.956, 19.644], [-0.601, 5.132, 21.239], [8.059, 6.297, 19.476], [-0.605, 9.127, 22.818], [1.144, 6.538, 21.722], [-0.609, 10.381, 21.234], [4.604, 6.278, 19.63], [1.643, 6.743, 13.058], [2.893, 10.376, 21.232], [-0.605, 3.875, 22.82], [6.396, 2.402, 21.428], [1.142, 2.725, 23.243], [6.257, 8.632, 17.605], [7.842, 7.32, 17.573], [6.865, 0.716, 17.467], [1.098, 3.77, 19.202], [8.146, 7.976, 23.245], [0.6, 4.856, 15.417], [4.644, 10.417, 23.188], [6.483, 10.076, 19.053], [-0.604, 7.657, 21.428], [1.228, 1.051, 19.576], [1.131, 6.269, 19.536], [8.143, 10.418, 23.192], [2.901, 10.123, 19.059], [8.146, 1.289, 21.717], [2.895, 9.125, 22.816], [-0.578, 10.257, 19.193], [1.144, 7.978, 23.246], [7.988, 2.676, 15.996], [2.858, 0.952, 17.529], [6.397, 10.375, 21.232], [2.894, 7.651, 21.43], [3.684, 6.891, 14.763], [8.46, 8.981, 18.705], [8.233, 3.812, 19.396], [4.579, 2.32, 17.847], [-0.606, 2.409, 21.425], [1.135, 2.252, 17.745], [7.949, 7.257, 15.541], [6.396, 7.651, 21.429], [8.142, 5.167, 23.189], [9.81, 3.171, 15.27], [2.932, 3.534, 17.416], [9.764, 6.441, 17.459], [4.645, 2.725, 23.242], [2.891, 5.124, 21.236], [-0.614, 5.014, 19.035], [4.515, 3.761, 19.422], [6.392, 5.125, 21.234], [2.894, 2.402, 21.428], [4.643, 5.166, 23.192], [2.893, 3.873, 22.819], [8.146, 2.726, 23.245], [1.142, 1.29, 21.714], [9.866, 3.591, 17.416], [4.645, 7.976, 23.242], [6.395, 3.873, 22.817], [1.144, 5.168, 23.199], [4.946, 1.704, 15.967], [2.687, 4.815, 15.567], [1.263, 7.48, 17.588], [6.835, 0.956, 15.326], [3.176, 8.857, 17.309], [1.113, 7.581, 15.377], [8.362, 5.194, 11.994], [5.9, 7.693, 14.07], [1.07, 9.113, 18.945], [0.971, 2.173, 15.755], [9.044, 4.541, 13.905], [4.847, 8.596, 12.239], [3.697, -0.039, 15.494], [2.448, 2.046, 12.065], [-0.606, 1.031, 17.697], [5.654, 9.609, 14.997], [3.345, 3.415, 14.195], [6.181, 6.097, 17.577], [3.114, 9.989, 11.938], [9.788, 6.439, 14.749]]}, "notes_on_the_results": {"known_limit": "Where our DFT code holds a lanthanide's 4f shell in the core, it uses pslibrary's PAW files with an added f projector. That projector was set by agreement with VASP, so a repeat in VASP isn't wholly independent. "}, "run_times": ["melt and quench of 2 cells with the learned potential PET-MAD, 64 runs (164 atoms): 1,991 to 6,834 s each on 4 vCPUs (AMD EPYC, Intel Xeon).", "r²SCAN relaxation in our DFT code, 128 runs (164 atoms): 151 to 884 s each on 16 vCPUs (AMD EPYC, Intel Xeon).", "HSE06 single point in our DFT code, 4 runs (164 atoms): 485 to 964 s each on 16 vCPUs (AMD EPYC, Intel Xeon)."]}